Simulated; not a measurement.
{"formula": "K2ZrI2Cl4", "space_group": "I4/mmm", "property": "refractive index and optical absorption", "method": {"name": "r²SCAN+rVV10 by independent particles, moved to HSE06's gap, without excitons, local fields, phonons or spin–orbit coupling", "program": "dft", "known_error": "In our tests on 54 crystals with direct gaps over 1.2 eV, it missed the refractive index measured below the gap by 3% on average, while Abbe numbers were about a quarter too high, and absorption near the edge was often only half the measured."}, "notes": ["If p, d or f levels of I form a band edge, spin–orbit coupling mixes them, which can brighten a weak or forbidden transition, though not one that parity forbids, and can shrink the spread between polarisations.", "The onsets share the error of HSE06's gap. In our tests on 150 semiconductors to which it gave 1 to 4 eV, HSE06 missed the measured gap by 0.3 eV on average, and was up to about 1 eV too narrow in ionic ones.", "The remaining notes are on the crystal's structure and ground state.", "The gap of a halide in r²SCAN+rVV10 is typically 25 to 35% too narrow, by our tests.", "With spin–orbit coupling a gap in r²SCAN+rVV10 is usually too narrow, so it needn't be nearer the real one than the gap without."], "caution": "Some of these results are doubtful; see the notes after them.", "structure": {"cell": {"a": 7.238, "c": 11.102}, "sites": [["K", "4d", 0, 0.5, 0.25], ["Zr", "2a", 0, 0, 0], ["I", "4e", 0, 0, 0.2606], ["Cl", "8h", 0.2394, 0.2394, 0]], "relaxed_in": "r²SCAN+rVV10", "starting_structure": "a calculated one from the Alexandria database"}, "values": {"refractive_index_at_long_wavelengths": 1.9, "electronic_permittivity": 3.6, "refractive_index_at_589_nm": 1.97, "refractive_index_at_589_nm_by_polarisation": {"across c": 1.93, "along c": 2.04}, "birefringence_at_long_wavelengths": 0.084, "birefringence_at_589_nm": 0.11, "abbe_number": 16, "onset_of_direct_absorption_at_1_per_μm_eV": 3.66, "onset_above_band_gap_eV": 0.02, "onset_of_direct_absorption_at_10_per_μm_eV": 3.88, "direct_absorption_at_589_nm_per_μm": 0, "efficiency_of_an_ideal_solar_cell_0.5_μm_thick_by_direct_absorption_percent": 0.7}, "ground_state": {"method": "r²SCAN+rVV10", "program": "dft", "energy_above_hull_meV_per_atom": 34, "magnetic_order": "none"}, "notes_on_the_results": {"notes": ["Every transition is moved up by 0.69 eV, which makes the least direct gap 3.64 eV, as in HSE06. That is also its band gap.", "The transition across r²SCAN+rVV10's least direct gap, at Γ, is weak: its Kane energy 2|p|²/m is 0.56 eV, as a mean over polarisations (0.84 across c and 0.00 along c). Several states lie at each end, and the Kane energy is summed over those at one end. The first transition at that point whose mean Kane energy is 1 eV or more lies 0.26 eV higher.", "Some polarisation reaches 1 per μm at 3.65 eV, and at 3.77 eV all of them do, a spread of 0.13 eV. By axis, it is first reached at 3.65 eV across c and 3.77 eV along c.", "Up to 11 eV, the mean ε₂, smoothed by 0.1 eV, has 5 peaks, of which the lowest in energy and the most prominent are 4.3 at 4.1 eV, 2.9 at 5.3 eV, 6.3 at 6.0 eV and 4.9 at 9.4 eV.", "Spin–orbit coupling, which is left out, narrows the least direct gap by 0.24 eV, and may move the onsets by as much."]}, "run_times": {"this_property": ["HSE06 single point with band energies (9 atoms, 32 k-points, bands at 2 k-points): 7 s on 16 vCPUs (AMD EPYC).", "r²SCAN+rVV10 single point with independent-particle optics (9 atoms, 75 k-points, 102 bands, k·p interpolation between the k-points): 64 s on 4 vCPUs (Intel Xeon).", "r²SCAN+rVV10 single point with independent-particle optics (9 atoms, 75 k-points, 1 k-point for the optics, 27 empty bands): 33 s on 4 vCPUs (Intel Xeon).", "Together these used 8.3 vCPU-minutes."]}}